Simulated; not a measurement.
{"formula": "Cr2Ni3Pt3", "space_group": "Pmmm", "property": "orbital make-up of the electronic states", "method": {"name": "r²SCAN, with Löwdin's projections of the states", "program": "our DFT code", "known_error": "In our tests on 61 crystals, our DFT code and VASP agreed within 0.05 eV on a centre and 1 point on a share nine times in ten, but another choice of orbitals often changes a share by 10 to 60% of itself, and typically moves a centre by 0.1 eV, or by 0.3 for an early metal's d and 0.7 for a metal's p."}, "notes": ["Our DFT code projects the states on free atoms' orbitals, made orthogonal by Löwdin's method, and our own script averages over energy, so counts and shares are approximate.", "A shell's centre is the mean energy of the middle 80% of its filled states, over all its element's atoms, and its marks are the means around their 10% and 90% points. Its count includes its share of the bonds, so a formally empty shell has one too.", "Energies are from the Fermi level, and states are counted down to −12 eV, or −17 for Cr 3d. A shell may have gaps between its marks, so its centre is a mean and needn't be a level. Weight in a distant band can pull a mark far out, and the centre too.", "Densities of states are of both spins, and are converged to about 5%, except beside narrow peaks and in dips. Those at the Fermi level are averaged over about 0.1 eV, so beside a steep edge they take in its tail.", "The rest of the states lies in shells that aren't named, such as most elements' outer s, or in no orbital, as between the atoms. Most metals' empty p shells aren't projected on, so their neighbours' counts and shares take in part of that weight.", "These states are calculated without spin–orbit coupling, which would split Pt 5d.", "The remaining notes are on the crystal's structure and ground state.", "r²SCAN puts the magnetic metals Cr, Fe and Co too low in energy beside many of their compounds, so one that has been made can seem unstable, most of all where that element is among its competing phases.", "r²SCAN can give a metal moments that are too large, or that the real one lacks, and can choose the wrong order."], "caution": "The crystal's structure or ground state is in some doubt; see the notes after the results.", "structure": {"cell": {"a": 3.759, "b": 3.794, "c": 7.338}, "sites": [["Cr", "2q", 0, 0, 0.2443], ["Ni", "1b", 0.5, 0, 0], ["Ni", "2t", 0.5, 0.5, 0.2432], ["Pt", "1d", 0.5, 0, 0.5], ["Pt", "1e", 0, 0.5, 0], ["Pt", "1g", 0, 0.5, 0.5]], "relaxed_in": "r²SCAN", "starting_structure": "a calculated one from the Alexandria database"}, "values": {"filled_shells": {"Cr 3d": {"electrons_per_atom": 4.9, "centre_eV": -2.34, "lower_mark_eV": -5.2, "upper_mark_eV": -0.5}, "Ni 3d": {"electrons_per_atom": 8.8, "centre_eV": -1.86, "lower_mark_eV": -3.9, "upper_mark_eV": -0.5}, "Pt 5d": {"electrons_per_atom": 9.0, "centre_eV": -4.0, "lower_mark_eV": -6.0, "upper_mark_eV": -1.2}}, "states_at_the_fermi_level_per_eV_per_atom": 1.13, "mean_states_per_eV_per_atom_in_ranges_from_the_fermi_level": {"−1.5 to 0 eV": 1.43, "−0.3 to 0 eV": 1.13, "0 to 0.3 eV": 1.0, "0 to 1.5 eV": 0.62}, "shares_at_the_fermi_level_percent": {"Ni 3d": 52, "Cr 3d": 24, "Pt 5d": 19, "the rest": 4}, "states_at_the_fermi_level_per_eV_per_atom_of_its_element": {"Cr 3d": 1.1, "Ni 3d": 1.57, "Pt 5d": 0.58}}, "ground_state": {"method": "r²SCAN", "program": "our DFT code", "energy_above_hull_meV_per_atom": 79, "magnetic_order": "ferrimagnetic", "kind_of_order_is_decided_in_this_method": false}, "notes_on_the_results": {"notes": ["Within 1.5 eV of the Fermi level the density of states, per eV and atom and averaged over about 0.1 eV, is highest (1.91) at the lower end of that range. Within 1.5 eV of the Fermi level it is lowest (0.39) at +0.80 eV.", "The remaining notes are on the crystal's structure and ground state.", "The magnetic order is undecided, since the lowest states are too close to rank with confidence."]}, "run_times": {"this_property": ["Our DFT code, r²SCAN single point with density of states (8 atoms, 450 k-points, 2,754-point k-mesh for the density of states, spin-polarised): 58 s on 16 vCPUs (AMD EPYC)."]}}